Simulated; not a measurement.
{"formula": "Sr3Ga4O9", "space_group": "P-1", "property": "point defect", "of": {"defect": "Ni on Ga's site", "site": ["Ga", "2i", 0.3906, 0.1709, 0.8006]}, "method": {"name": "r²SCAN supercell at one k-point, searched from several starting structures in PBEsol, corrected for its size, and set against HSE06's band edges", "program": "VASP 6.6.1, with our DFT code for the band edges and the permittivity, and pydefect 0.10.1 for the correction", "known_error": "Twenty-nine levels of Ti to Cu, nearly all in tetrahedral semiconductors, were 0.2 eV from measured ones on average, but both in gaps of over 3.5 eV were 0.8 too high; formation energies were 0.5 eV off for Schottky and Frenkel pairs, nearly all in halides, and a like calculation of neutral oxygen vacancies was 0.8 eV off."}, "notes": ["Only the nearest neighbours are listed, so longer bonds may be left out. An element's sites are numbered in the order in which the structure lists them.", "The remaining notes are on the crystal's structure and ground state.", "The gap in r²SCAN is typically 20 to 30% too narrow, by our tests."], "caution": "Some of these results are doubtful; see the notes after them.", "values": {"stable_charges": null, "transition_levels": null, "formation_energy_with_fermi_level_at_valence_band_top_eV": null, "formation_energy_with_fermi_level_in_mid_gap_eV": null}, "structure": {"cell": {"a": 6.752, "b": 8.037, "c": 9.721, "alpha": 85.1, "beta": 72.56, "gamma": 74.36}, "sites": [["Sr", "2i", 0.0587, 0.0521, 0.1889], ["Sr", "2i", 0.1855, 0.5684, 0.177], ["Sr", "2i", 0.3132, 0.2148, 0.4605], ["Ga", "2i", 0.2511, 0.7496, 0.4434], ["Ga", "2i", 0.3355, 0.5515, 0.7336], ["Ga", "2i", 0.3906, 0.1709, 0.8006], ["Ga", "2i", 0.4388, 0.8055, 0.919], ["O", "2i", 0.0195, 0.8168, 0.3761], ["O", "2i", 0.206, 0.3734, 0.7632], ["O", "2i", 0.2171, 0.7409, 0.6383], ["O", "2i", 0.2425, 0.0155, 0.8984], ["O", "2i", 0.292, 0.2423, 0.2027], ["O", "2i", 0.3016, 0.6359, 0.9123], ["O", "2i", 0.377, 0.5223, 0.371], ["O", "2i", 0.4104, 0.801, 0.1143], ["O", "2i", 0.4368, 0.8973, 0.3849]], "relaxed_in": "r²SCAN", "starting_structure": "a calculated one from the Materials Project"}, "ground_state": {"method": "r²SCAN", "program": "our DFT code", "energy_above_hull_meV_per_atom": 0, "magnetic_order": "none"}, "notes_on_the_results": {"notes": ["Charges from +1 to −3 were calculated, in a supercell of 96 atoms whose images lie 11.8 Å apart. There, at one mean-value k-point, away from Γ, VASP relaxed 124 defect structures with PBEsol, and then, with r²SCAN, the best at each charge that the defect held. A relaxation stops, often at its first step in the second functional, once it is predicted to gain under 4 meV more in the first or 8 meV in the second, and that gain is counted. One that runs out of steps may have up to 50 meV left. The size correction (after Kumagai and Oba) uses a static permittivity of 8.3 to 10.1 by axis. Each of three sites of Ga had its own search through the charges. The numbers here are for the site Ga3, on which the defect costs least in PBEsol at a charge of −1. Of the four sites that Ga has, only three were calculated.", "The band edges are HSE06's, by our DFT code, 4.6 eV apart. Aligned by the mean electrostatic potential, HSE06's valence-band top lies 0.77 eV below r²SCAN's, and its conduction-band bottom 0.33 eV above r²SCAN's, whose gap is 3.53 eV with the supercell's settings. Unless it is said below, a deep level stays put while those edges move, so its depth changes by that edge's shift.", "The defect's levels aren't settled, since at a charge of −3 a run didn't finish or didn't settle.", "The study goes on without counting those runs of the defect, so none of the numbers below is settled. As the Fermi level rises through the gap, the defect's charge goes from +1 to 0, then −1. (+1/0) lies 0.80 eV above the valence-band top and 3.84 eV below the conduction-band bottom. (0/−1) lies 2.82 eV above the valence-band top and 1.82 eV below the conduction-band bottom.", "At a charge of −1, with two unpaired electrons and 86% of the atoms' spin on one Ni, it has 4 O at 1.92 to 1.96 Å, where Ga had 4 O at 1.83 to 1.86 Å. At a charge of 0, with three unpaired electrons and 69% of the atoms' spin on one Ni, it has 4 O at 1.84 to 1.87 Å, where Ga had 4 O at 1.83 to 1.86 Å. At a charge of +1, with four unpaired electrons and 55% of the atoms' spin on one Ni, it has 4 O at 1.79 to 1.83 Å, where Ga had 4 O at 1.83 to 1.86 Å.", "Formation energy, not settled: 0.80 eV with the Fermi level in mid-gap (0.00 eV at the valence-band top and −1.02 eV at the conduction-band bottom), under the conditions of growth that favour the defect most, with chemical potentials, counted from the elements at 0 K, of −1.06 eV for Ni and −3.67 eV for Ga, in equilibrium with solid NiO from the Materials Project, solid SrNiO₃ from our own calculations and solid Sr₉Ni₇O₂₁ from the Materials Project. Where the energy is below zero, the defect would form until it had moved the Fermi level.", "At a charge of −1 the defect can capture a hole from the valence-band top, which frees 2.82 eV. Its luminescence isn't settled, since its levels aren't, so these numbers are only for information. The atoms then move, by 2.8 amu^½ Å in mass-weighted distance, and give 1.06 eV to phonons, so the emission peaks at 1.76 eV. Of that relaxation, 0.37 eV is the correction for the cell's size, mostly for the ions' polarisation beyond it. The motion and its forces are only those within the cell. By the forces that set off that motion, the phonons' mean energy is 60 meV, and so the Huang–Rhys factor is 18. That makes the band 0.59 eV wide at half its height in the cold, and 0.65 eV at 300 K. The two states' parabolas cross 0.73 eV up, which is the classical barrier to capture without light. Any error in HSE06's gap passes into these energies.", "At a charge of −3 at least one starting structure didn't settle, or rearranged the whole cell, and is left out. Where Ni has a partly filled d or f shell, its levels are less sure, since r²SCAN misplaces such a shell. The spin isn't settled, since with two unpaired electrons the charge of +1 lies only about 0.06 eV higher than with four.", "The levels on the other sites are only for information, and are from r²SCAN's energies, counted from HSE06's valence-band top. On Ga1 it costs 0.12 eV less in mid-gap, and has (+1/0) at 1.08 eV; (0/−1) at 3.04 eV. On Ga2 it costs 0.03 eV less in mid-gap, and has (+1/0) at 0.95 eV; (0/−1) at 3.01 eV."]}, "run_times": {"this_property": ["Our DFT code, r²SCAN single point (32 atoms, 24 k-points): 13 s on 4 vCPUs (Intel Xeon 6975P-C).", "Our DFT code, HSE06 single point with band energies (32 atoms, 12 k-points, bands at 7 k-points): 5.2 min on 16 vCPUs (AMD EPYC).", "Our DFT code, r²SCAN single point with band energies (32 atoms, 60 k-points, bands at 4 k-points): 36 s on 4 vCPUs (AMD EPYC 9R45).", "Our DFT code, r²SCAN DFPT Γ-point phonons, permittivity and Born charges with their ground state (32 atoms, 24 k-points, further k-points of its own for the field's response): 2.4 min on 16 vCPUs (AMD EPYC).", "pydefect, finite-size charge corrections, 124 runs: 2 to 4 s each on 4 vCPUs, summing to 4.9 min.", "Its runs, timed or not, include those on the perfect crystal, and any on an element, but not those behind its hull of competing phases."]}}